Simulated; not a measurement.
{"material": "WSe₂ on SbI₃", "family": "stacked monolayers of unlike semiconductors", "design": {"first": "SbI3", "second": "WSe2"}, "what": "The band offsets of one monolayer on another. The barrier for an electron is the second sheet's conduction edge less the first's, and for a hole the first's valence edge less the second's. Where a sheet's two faces are of different elements, the one named last faces the other sheet. A polar sheet's free structure may be given either way up. No sheet's stability was tested. Structures are Cartesian, in Å.", "method": "Each free sheet is relaxed in r²SCAN+rVV10 within its structure type, after a rough relaxation in PBEsol. Its band edges against the vacuum are HSE06's, with r²SCAN's shift by spin–orbit coupling. A slightly strained common cell, relaxed in r²SCAN+rVV10, adds the dipole that joining makes. It stands for a twisted or incommensurate stack, on which the spacing and binding depend. The sheets' mixing of states and screening of each other are left out, as are excitons, and an alloy is one ordered cell. All is in VASP, without spin polarisation.", "check_against_measurements": {"summary": "No barrier for electrons was scored against a measurement in this family. Five between dichalcogenides of Mo, W or Pt were missed by 0.07 eV on average (Baranowski 2017, Li 2021, Catanzaro 2023, Zhao 2024, Zhang 2025). The one that was found for another sheet, from MoS₂ into BN, is converted from two measurements for holes that disagree (Xing 2020, Huberich 2026), and the calculation is 1.3 eV under their mean. The barrier for holes failed its check, mostly through doubtful measurements that it missed by up to 2.8 eV, as from WSe₂ into SnS₂ (Zribi 2019). It was 0.4 to 0.5 eV too small into BN from three dichalcogenides (Ulstrup 2019, Sushko 2020, Magorrian 2022), and 0.4 too large from MoSe₂ into PbI₂ (Xiao 2020). From WS₂ into GaS it is 0.97 eV, against 0.58 for stoichiometric GaS and 0.92 for a sulphur-poor film (Lu 2021). The least change below is a guess from those misses. No binding energy was checked.", "properties": {"barrier for electrons": {"bar": "unchecked", "least_change_taken_as_resolved": "0.6 eV"}}, "failed": {"barrier for holes": "an error in a change of 1.12 eV, against a bar of 0.35 and 1.07 for predicting no change, mostly through three doubtful measurements among nine"}}, "caution": "Some of these results are doubtful; see the notes after them.", "first": {"name": "SbI3", "formula": "SbI3", "structure_type": "a honeycomb of octahedra, like BiI₃", "edges_against_the_facing_vacuum_eV": {"r2SCAN": {"valence": -6.303, "conduction": -3.848}, "HSE06": {"valence": -6.57, "conduction": -3.783}, "HSE06_with_spin_orbit_shift": {"valence": -6.431, "conduction": -4.015}}, "edges_in_this_cell's_zone": ["0.33 Å⁻¹ from Γ", "Γ"], "gap_eV": 2.416, "least_direct_gap_eV": 2.592, "vacuum_rise_from_far_to_facing_side_eV": 0.0, "before_relaxing": {"symbols": ["I", "I", "I", "Sb", "I", "I", "Sb", "I"], "cell": [[7.034205, 0.0, 0.0], [-3.517102, 6.0918, 0.0], [0.0, 0.0, 17.204883]], "positions": [[1.172367, 2.0306, 7.0], [2.344735, 0.0, 10.204883], [4.68947, -0.0, 7.0], [0.0, 4.0612, 8.602441], [2.344735, 4.0612, 10.204883], [-2.344735, 4.0612, 7.0], [3.517102, 2.0306, 8.602441], [-1.172367, 2.0306, 10.204883]]}, "relaxed": {"symbols": ["I", "I", "I", "Sb", "I", "I", "Sb", "I"], "cell": [[7.439989, 0.0, 0.0], [-3.719994, 6.443219, 0.0], [0.0, 0.0, 17.555142]], "positions": [[1.267696, 2.195714, 7.0], [2.535392, 0.0, 10.555142], [4.904597, 0.0, 7.0], [0.0, 4.295479, 8.777571], [2.452298, 4.247505, 10.555142], [-2.452298, 4.247505, 7.0], [3.719994, 2.14774, 8.777571], [-1.267696, 2.195714, 10.555142]]}}, "second": {"name": "WSe2", "formula": "WSe2", "structure_type": "trigonal prisms, like MoS₂", "edges_against_the_facing_vacuum_eV": {"r2SCAN": {"valence": -5.308, "conduction": -3.622}, "HSE06": {"valence": -5.493, "conduction": -3.472}, "HSE06_with_spin_orbit_shift": {"valence": -5.248, "conduction": -3.527}}, "edges_in_this_cell's_zone": ["K", "K"], "gap_eV": 1.72, "least_direct_gap_eV": 1.72, "vacuum_rise_from_far_to_facing_side_eV": -0.0, "before_relaxing": {"symbols": ["Se", "W", "Se"], "cell": [[3.3667, 0.0, 0.0], [-1.68335, 2.915648, 0.0], [0.0, 0.0, 17.362545]], "positions": [[-0.0, 1.943765, 7.0], [0.0, 0.0, 8.681272], [-0.0, 1.943765, 10.362545]]}, "relaxed": {"symbols": ["Se", "W", "Se"], "cell": [[3.304491, 0.0, 0.0], [-1.652245, 2.861773, 0.0], [0.0, 0.0, 17.333978]], "positions": [[-0.0, 1.907849, 7.0], [-0.0, 0.0, 8.666989], [-0.0, 1.907849, 10.333978]]}}, "alignment": "type II, with electrons in SbI₃ and holes in WSe₂, 1.21 eV apart", "barriers_from_first_into_second_eV": {"electron": 0.508, "hole": -1.204}, "stack": {"principal_strains": [[0.0129, 0.0129], [-0.0125, -0.0125]], "spacing_A": 3.668, "rigid_binding_meV_per_A2": 12.56, "rise_of_second_sheet_by_the_dipole_eV": 0.02, "before_relaxing": {"symbols": ["I", "I", "I", "Sb", "I", "I", "Sb", "I", "I", "I", "I", "Sb", "I", "I", "Sb", "I", "I", "I", "I", "Sb", "I", "I", "Sb", "I", "Se", "W", "Se", "Se", "W", "Se", "Se", "W", "Se", "Se", "W", "Se", "Se", "W", "Se", "Se", "W", "Se", "Se", "W", "Se", "Se", "W", "Se", "Se", "W", "Se", "Se", "W", "Se", "Se", "W", "Se", "Se", "W", "Se", "Se", "W", "Se", "Se", "W", "Se", "Se", "W", "Se", "Se", "W", "Se"], "cell": [[13.053253, 0.0, 0.0], [-6.526627, 11.30445, 0.0], [0.0, 0.0, 24.36312]], "positions": [[2.224137, 6.252194, 7.0], [-0.0, 4.968087, 10.555142], [-0.0, 2.568213, 7.0], [4.351083, 7.5363, 8.777571], [4.302489, 5.052257, 10.555142], [4.302488, 10.020343, 7.0], [2.175542, 3.768151, 8.777571], [2.224137, 8.820407, 10.555142], [-4.302489, 10.020344, 7.0], [6.526626, 8.736237, 10.555142], [6.526626, 6.336363, 7.0], [4.351084, 0.0, 8.777571], [-2.224138, 8.820407, 10.555142], [4.302489, 2.484043, 7.0], [-4.351084, 7.536301, 8.777571], [2.224137, 1.284107, 10.555142], [8.750764, 2.484044, 7.0], [6.526626, 1.199937, 10.555142], [-1e-06, 10.104513, 7.0], [-2.175543, 3.76815, 8.777571], [10.829115, 1.284107, 10.555142], [-2.224138, 6.252193, 7.0], [8.702169, 1e-06, 8.777571], [8.750764, 5.052257, 10.555142], [-2.953313, 7.7063, 17.36312], [-4.58497, 8.648337, 15.696131], [-2.953313, 7.7063, 14.029142], [0.31, 7.7063, 17.36312], [-1.321657, 8.648337, 15.696131], [0.31, 7.7063, 14.029142], [3.573313, 7.7063, 17.36312], [1.941656, 8.648337, 15.696131], [3.573313, 7.7063, 14.029142], [6.836626, 7.7063, 17.36312], [5.204969, 8.648337, 15.696131], [6.836626, 7.7063, 14.029142], [-1.321656, 4.880188, 17.36312], [-2.953314, 5.822225, 15.696131], [-1.321656, 4.880188, 14.029142], [1.941657, 4.880188, 17.36312], [0.31, 5.822225, 15.696131], [1.941657, 4.880188, 14.029142], [5.20497, 4.880188, 17.36312], [3.573313, 5.822225, 15.696131], [5.20497, 4.880188, 14.029142], [8.468283, 4.880188, 17.36312], [6.836626, 5.822225, 15.696131], [8.468283, 4.880188, 14.029142], [0.31, 2.054075, 17.36312], [-1.321657, 2.996112, 15.696131], [0.31, 2.054075, 14.029142], [3.573314, 2.054075, 17.36312], [1.941656, 2.996112, 15.696131], [3.573314, 2.054075, 14.029142], [6.836627, 2.054075, 17.36312], [5.20497, 2.996112, 15.696131], [6.836627, 2.054075, 14.029142], [10.09994, 2.054075, 17.36312], [8.468283, 2.996112, 15.696131], [10.09994, 2.054075, 14.029142], [-4.58497, 10.532413, 17.36312], [0.31, 0.17, 15.696131], [-4.58497, 10.532413, 14.029142], [-1.321657, 10.532413, 17.36312], [3.573313, 0.17, 15.696131], [-1.321657, 10.532413, 14.029142], [1.941656, 10.532413, 17.36312], [6.836626, 0.17, 15.696131], [1.941656, 10.532413, 14.029142], [5.20497, 10.532413, 17.36312], [10.09994, 0.17, 15.696131], [5.20497, 10.532413, 14.029142]]}, "relaxed": {"symbols": ["I", "I", "I", "Sb", "I", "I", "Sb", "I", "I", "I", "I", "Sb", "I", "I", "Sb", "I", "I", "I", "I", "Sb", "I", "I", "Sb", "I", "Se", "W", "Se", "Se", "W", "Se", "Se", "W", "Se", "Se", "W", "Se", "Se", "W", "Se", "Se", "W", "Se", "Se", "W", "Se", "Se", "W", "Se", "Se", "W", "Se", "Se", "W", "Se", "Se", "W", "Se", "Se", "W", "Se", "Se", "W", "Se", "Se", "W", "Se", "Se", "W", "Se", "Se", "W", "Se"], "cell": [[13.053253, 0.0, 0.0], [-6.526627, 11.30445, 0.0], [0.0, 0.0, 24.560598]], "positions": [[2.239095, 6.243745, 7.0008], [0.006248, 4.951033, 10.521845], [-0.000991, 2.585042, 7.000022], [4.348184, 7.537969, 8.757172], [4.280388, 5.061957, 10.518913], [4.286951, 10.011317, 7.000635], [2.174945, 3.769663, 8.758393], [2.237621, 8.827952, 10.523498], [-4.288357, 10.010988, 7.0], [6.522745, 8.72846, 10.51106], [6.527254, 6.353958, 7.001713], [4.352118, -0.00138, 8.758366], [-2.235838, 8.834128, 10.52198], [4.288157, 2.475683, 7.000745], [-4.350617, 7.538076, 8.75404], [2.233155, 1.289247, 10.520587], [8.766399, 2.475657, 7.001731], [6.523902, 1.175818, 10.518747], [0.000249, 10.121552, 7.000794], [10.87961, 3.767575, 8.75394], [10.820559, 1.284478, 10.510698], [-2.239147, 6.243425, 7.001164], [8.702288, -0.003517, 8.75706], [8.77062, 5.063813, 10.507731], [-2.952187, 7.70905, 17.550699], [-4.5846, 8.648867, 15.868461], [-2.957566, 7.701059, 14.185787], [0.311297, 7.706579, 17.544429], [-1.321683, 8.648304, 15.862752], [0.308553, 7.705585, 14.17456], [3.571409, 7.70757, 17.546377], [1.942043, 8.648766, 15.859682], [3.577081, 7.703896, 14.178485], [6.836032, 7.709788, 17.554456], [5.204869, 8.648135, 15.866066], [6.838728, 7.698214, 14.193931], [-1.318242, 4.879751, 17.550343], [-2.953297, 5.821919, 15.874071], [-1.328746, 4.880456, 14.185587], [1.941038, 4.879908, 17.546791], [0.309754, 5.822568, 15.862669], [1.943581, 4.879519, 14.178739], [5.201217, 4.879935, 17.555295], [3.573468, 5.822097, 15.865609], [5.211878, 4.879484, 14.193242], [8.470141, 4.88079, 17.560598], [6.83605, 5.821162, 15.880795], [8.464712, 4.877414, 14.204198], [0.311214, 2.053558, 17.546999], [-1.321309, 2.996902, 15.868458], [0.307718, 2.055605, 14.17803], [3.57101, 2.052252, 17.550223], [1.942018, 2.996048, 15.863639], [3.579533, 2.05774, 14.184755], [6.834378, 2.050772, 17.556048], [5.205295, 2.99714, 15.875181], [6.838786, 2.06092, 14.193598], [10.103131, 2.05133, 17.554801], [8.467928, 2.995286, 15.881394], [10.094364, 2.06007, 14.193689], [-4.584794, 10.533514, 17.546541], [0.31013, 0.170161, 15.862103], [-4.585209, 10.531211, 14.177973], [-1.32191, 10.531365, 17.546884], [3.57366, 0.170442, 15.863743], [-1.321283, 10.534422, 14.17883], [1.941915, 10.529908, 17.546168], [6.836482, 0.170193, 15.865749], [1.941175, 10.537719, 14.178534], [5.205799, 10.532591, 17.546947], [10.099958, 0.170531, 15.865898], [5.204355, 10.532321, 14.178223]]}}, "notes_on_the_results": {"warnings": ["One barrier is too near zero for this method to settle the type of alignment."]}, "run_times": ["r²SCAN+rVV10 relaxation of a free sheet in VASP, on 5×5 k-points (8 atoms): 1,264 s on 16 vCPUs (Intel Xeon).", "r²SCAN and HSE06 bands of a free sheet in VASP, on 6×6 k-points (8 atoms): 118 s on 60 vCPUs (AMD EPYC).", "r²SCAN bands of a free sheet with spin–orbit coupling in VASP, on 6×6 k-points (8 atoms): 300 s on 60 vCPUs (Intel Xeon).", "r²SCAN+rVV10 relaxation of a free sheet in VASP, on 10×10 k-points (3 atoms): 314 s on 16 vCPUs (Intel Xeon).", "r²SCAN and HSE06 bands of a free sheet in VASP, on 18×18 k-points (3 atoms): 209 s on 16 vCPUs (Intel Xeon).", "r²SCAN bands of a free sheet with spin–orbit coupling in VASP, on 36×36 k-points (3 atoms): 575 s on 16 vCPUs (AMD EPYC).", "r²SCAN+rVV10 search for the stack's spacing in VASP, on 2×2 k-points (72 atoms): 1,246 s on 60 vCPUs (AMD EPYC).", "r²SCAN+rVV10 relaxation of the stack in VASP, on 2×2 k-points (72 atoms): 2,196 s on 60 vCPUs (AMD EPYC).", "r²SCAN+rVV10 energy and dipole of the stack in VASP, on 2×2 k-points (72 atoms): 553 s on 60 vCPUs (Intel Xeon).", "r²SCAN+rVV10 energy and dipole of the stack's lower sheet in VASP, on 2×2 k-points (24 atoms): 144 s on 60 vCPUs (Intel Xeon).", "r²SCAN+rVV10 energy and dipole of the stack's upper sheet in VASP, on 2×2 k-points (48 atoms): 451 s on 60 vCPUs (Intel Xeon)."]}